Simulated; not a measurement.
{"material": "amorphous Fe₆₅Zr₁₅B₁₁C₉", "nominal_atomic_percent": {"B": 11.0, "C": 9.0, "Fe": 65.0, "Zr": 15.0}, "how_its_cells_were_made": "The learned potential PET-OMat-S 1.0 cooled 4 melts of about 100 atoms (starting temperature 2800 to 3200 K) at 77 to 87 K/ps, with its pressure corrected to DFT's, to 45% of their starting temperature, and then to 300 K in a few ps. VASP, in r²SCAN at one k-point, with collinear spin from a ferromagnetic start, then relaxed each glass's atoms and volume at 0 K. So fast a quench leaves more disorder than a real glass has, and the composition may really crystallise or unmix.", "cell": "Number 3 of 3. One cell's values scatter about the glass's.", "atoms_in_the_cell": {"B": 12, "C": 9, "Fe": 66, "Zr": 15}, "structure": {"method": "A learned potential's quench, relaxed in r²SCAN by VASP.", "cubic_cell_side_angstrom": 10.729, "positions_angstrom": {"B": [[5.93, 9.82, 7.38], [8.07, 9.17, 4.26], [4.92, 10.17, 3.24], [4.46, 6.96, 8.0], [10.32, 4.15, 10.36], [2.75, 4.23, 2.57], [2.72, 10.7, 1.24], [3.76, 2.86, 3.26], [4.21, 0.03, 4.72], [6.6, 10.14, 9.02], [2.02, 0.92, 6.51], [9.11, 8.76, 10.2]], "C": [[4.29, 7.08, 3.02], [8.67, 10.25, 3.24], [6.43, 4.88, 2.64], [1.33, 9.5, 9.72], [6.29, 2.18, 0.55], [2.73, 5.32, 10.29], [4.9, 8.52, 0.01], [8.47, 1.53, 8.49], [8.17, 3.25, 5.1]], "Fe": [[0.86, 1.81, 5.0], [10.26, 5.72, 0.89], [5.11, 0.77, 8.51], [1.66, 3.27, 6.9], [1.87, 10.18, 5.07], [2.83, 8.0, 6.56], [7.01, 1.46, 9.74], [7.03, 9.17, 0.27], [3.79, 8.66, 4.32], [7.4, 0.5, 7.39], [3.38, 1.88, 5.23], [4.45, 3.56, 7.19], [5.5, 1.34, 6.2], [1.54, 2.55, 2.87], [2.82, 0.71, 9.93], [10.64, 0.6, 3.04], [9.94, 7.21, 8.88], [6.08, 9.87, 5.15], [1.8, 7.81, 8.75], [2.02, 10.13, 7.97], [5.53, 3.08, 1.99], [1.48, 4.09, 0.84], [0.38, 8.68, 6.63], [3.91, 10.26, 6.63], [4.45, 9.1, 8.82], [6.78, 9.6, 2.72], [3.16, 1.73, 7.89], [2.9, 6.37, 4.26], [8.39, 5.81, 2.61], [3.13, 2.22, 1.07], [9.31, 2.44, 9.88], [9.34, 9.41, 1.61], [9.44, 7.22, 4.75], [2.9, 5.58, 8.15], [5.33, 5.07, 9.03], [5.29, 8.08, 6.55], [5.42, 1.36, 3.6], [4.5, 5.13, 3.03], [10.45, 9.44, 8.76], [0.96, 5.71, 9.69], [4.14, 5.81, 6.15], [2.81, 9.08, 0.05], [10.45, 4.18, 8.22], [7.8, 3.49, 3.07], [8.4, 5.12, 5.0], [10.01, 3.15, 1.48], [4.27, 8.73, 1.94], [4.07, 4.54, 0.67], [1.16, 7.86, 4.4], [0.33, 8.15, 0.2], [2.91, 3.59, 9.34], [1.4, 9.4, 2.43], [0.92, 2.59, 9.67], [2.99, 0.57, 3.08], [8.71, 5.31, 9.32], [4.94, 2.75, 9.98], [10.16, 9.53, 4.51], [3.94, 6.9, 10.02], [10.07, 3.67, 5.96], [8.87, 6.08, 7.06], [8.59, 10.59, 9.57], [6.44, 5.86, 6.88], [9.79, 2.75, 3.85], [2.75, 4.09, 4.83], [10.36, 7.52, 2.52], [8.53, 7.23, 0.61]], "Zr": [[0.92, 6.01, 6.5], [6.79, 7.49, 9.04], [8.28, 8.91, 6.71], [5.82, 3.77, 4.81], [8.06, 1.15, 1.63], [8.06, 1.02, 4.83], [7.59, 3.32, 7.42], [0.35, 5.0, 3.51], [2.33, 6.68, 1.62], [5.8, 6.72, 1.26], [5.1, 0.21, 0.66], [10.39, 1.04, 7.42], [7.39, 4.17, 0.39], [0.41, 0.4, 0.32], [6.37, 7.09, 4.3]]}}, "density": {"method": "The volume that VASP's r²SCAN gave after the learned potential's quench.", "known_error": "Against 31 measured amorphous metals it was 3% high on average, and its root-mean-square error in a change was 9%.", "g_per_cm3": 7.12}}